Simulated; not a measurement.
{"formula": "Pd2Au3Zn", "space_group": "P-1", "property": "orbital make-up of the electronic states", "method": {"name": "r²SCAN, with Löwdin's projections of the states", "program": "our DFT code", "known_error": "In our tests on 61 crystals, our DFT code and VASP agreed within 0.05 eV on a centre and 1 point on a share nine times in ten, but another choice of orbitals often changes a share by 10 to 60% of itself, and typically moves a centre by 0.1 eV, or by 0.3 for an early metal's d and 0.7 for a metal's p."}, "notes": ["Our DFT code projects the states on free atoms' orbitals, made orthogonal by Löwdin's method, and our own script averages over energy, so counts and shares are approximate.", "A shell's centre is the mean energy of the middle 80% of its filled states, over all its element's atoms, and its marks are the means around their 10% and 90% points. Its count includes its share of the bonds, so a formally empty shell has one too.", "In our tests against measurement (in arXiv:1505.05245 and arXiv:2007.11150), r²SCAN put the d states of Zn and Cd 1.6 to 3.2 eV too high.", "Energies are from the Fermi level, and states are counted down to −12 eV, or −17 for Zn 3d. A shell may have gaps between its marks, so its centre is a mean and needn't be a level. Weight in a distant band can pull a mark far out, and the centre too.", "Densities of states are of both spins, and are converged to about 5%, except beside narrow peaks and in dips. Those at the Fermi level are averaged over about 0.1 eV, so beside a steep edge they take in its tail.", "These states are calculated without spin–orbit coupling, which would split Au 5d."], "caution": "Some of these results are doubtful; see the notes after them.", "structure": {"cell": {"a": 4.936, "b": 6.472, "c": 6.914, "alpha": 113.16, "beta": 91.48, "gamma": 106.63}, "sites": [["Pd", "2i", 0.0782, 0.3835, 0.3065], ["Pd", "2i", 0.2928, 0.6228, 0.0373], ["Au", "2i", 0.1255, 0.1304, 0.8804], ["Au", "2i", 0.1996, 0.8685, 0.4531], ["Au", "2i", 0.4764, 0.1429, 0.2216], ["Zn", "2i", 0.3713, 0.3818, 0.6445]], "relaxed_in": "r²SCAN", "starting_structure": "a calculated one from the Alexandria database"}, "values": {"filled_shells": {"Pd 4d": {"electrons_per_atom": 9.5, "centre_eV": -2.41, "lower_mark_eV": -4.9, "upper_mark_eV": -1.0}, "Au 5d": {"electrons_per_atom": 9.8, "centre_eV": -4.43, "lower_mark_eV": -6.3, "upper_mark_eV": -2.1}, "Zn 3d": {"electrons_per_atom": 10.0, "centre_eV": -7.4, "lower_mark_eV": -7.6, "upper_mark_eV": -6.5}}, "states_at_the_fermi_level_per_eV_per_atom": 0.33, "mean_states_per_eV_per_atom_in_ranges_from_the_fermi_level": {"−1.5 to 0 eV": 0.85, "−0.3 to 0 eV": 0.35, "0 to 0.3 eV": 0.3, "0 to 1.5 eV": 0.28}, "shares_at_the_fermi_level_percent": {"Pd 4d": 33, "Au 5d": 15, "the rest": 51}, "states_at_the_fermi_level_per_eV_per_atom_of_its_element": {"Pd 4d": 0.33, "Au 5d": 0.097, "Zn 3d": 0.006}}, "ground_state": {"method": "r²SCAN", "program": "our DFT code", "energy_above_hull_meV_per_atom": 55, "magnetic_order": "none"}, "notes_on_the_results": {"notes": ["Within 1.5 eV of the Fermi level the density of states, per eV and atom and averaged over about 0.1 eV, is highest (1.71) at −1.35 eV. Within 1.5 eV of the Fermi level it is lowest (0.27) at +1.45 eV.", "The rest of the states lies in shells that aren't named, such as most elements' outer s, or in no orbital, as between the atoms. At the Fermi level it is so large that the named shells are a poor description. Most metals' empty p shells aren't projected on, so their neighbours' counts and shares take in part of that weight."]}, "run_times": {"this_property": ["Our DFT code, r²SCAN single point with density of states (12 atoms, 336 k-points, 1,848-point k-mesh for the density of states): 69 s on 16 vCPUs (AMD EPYC)."]}}